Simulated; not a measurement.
{"formula": "Ca2IrPd3Sb4", "space_group": "P-4m2", "property": "Mössbauer parameters", "of": {"nucleus": "193Ir"}, "method": {"name": "r²SCAN", "program": "dft", "known_error": "These runs use's own PAW data, which differ from the ground state's."}, "notes": ["Spin–orbit coupling is left out, which can move the gradients at and beside Ir and Sb. In our tests it moved some heavy elements' by next to nothing, and Bi's in Bi₂Se₃ by over half."], "structure": {"cell": {"a": 4.526, "c": 10.902}, "sites": [["Ca", "2g", 0, 0.5, 0.2355], ["Ir", "1a", 0, 0, 0], ["Pd", "1b", 0.5, 0.5, 0], ["Pd", "2g", 0, 0.5, 0.6365], ["Sb", "1c", 0.5, 0.5, 0.5], ["Sb", "1d", 0, 0, 0.5], ["Sb", "2g", 0, 0.5, 0.8729]], "relaxed_in": "r²SCAN", "starting_structure": "a calculated one from the Alexandria database"}, "values": {"sites": {"Ir": {"isomer_shift_mm_per_s": -0.79, "quadrupole_splitting_mm_per_s": -1.29, "Vzz_1e21_V_per_m2": -8.37, "asymmetry": 0, "Vzz_axis": "along c"}}}, "ground_state": {"method": "r²SCAN", "program": "dft", "energy_above_hull_meV_per_atom": 109, "magnetic_order": "none"}, "notes_on_the_results": {"notes": ["The parameters are for atoms at rest. Velocities are for the γ ray of 73 keV. The splitting has the sign of eQVzz, for the ground level's tabulated quadrupole moment Q of +751 mb (Stone, IAEA, INDC(NDS)-0833, 2021).", "By Löwdin's projections in the DFT code, Ir's d orbitals hold 8.27 electrons, and dxy + dx²−y² − (dxz + dyz)/2 − dz² is −0.12, with z along the axis of Vzz. These counts move charge from anions to cations, so they compare only between sites with like neighbours, and to about 0.03 electron. A positive imbalance makes Vzz more positive, but uneven p orbitals, which aren't counted, often outweigh it.", "The isomer shift is against Ir metal, from the density at the nucleus by a straight line that is fitted to the measured shifts of 7 sites. So few sites make the known error itself unsure, and five of them are complex ions, which we calculated in salts of our own choice."]}, "run_times": {"this_property": ["r²SCAN single point with electric field gradients (10 atoms, 1,690 k-points): 67 s on 4 vCPUs (Intel Xeon).", "r²SCAN single point with electric field gradients on a coarser k-mesh as a check (10 atoms, 784 k-points): 1.7 min on 4 vCPUs (Intel Xeon).", "r²SCAN single point (10 atoms, 384 k-points): 58 s on 4 vCPUs (Intel Xeon).", "Together these used 15 vCPU-minutes."]}}